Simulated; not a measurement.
{"formula": "Sc3SiSe2", "space_group": "C2/c", "property": "surface energy and work function", "of": {"face": "(1 1 0)", "terminations": ["half a plane of Se, with Sc at 0.46 Å beneath it as cut", "half a plane of Se, with Sc at 0.59 Å beneath it as cut"]}, "method": {"name": "r²SCAN on a slab", "program": "dft", "known_error": "In our r²SCAN tests, work functions were 0.2 eV too low on average and up to 0.7 (37 faces of 16 crystals), and five elements' mean surface energies within 21% of measurement; compounds' are untested."}, "notes": ["The surface stress is rough: in our test on one face of a metal, it went from 0.8 to 1.9 N/m with the mesh and the thickness.", "The cut leaves half of one plane on each side, and a face that ends in a whole plane can have very different values.", "The cut breaks 18.1 Sc–Se (2.73 to 2.84 Å) and 2.3 Sc–Si (2.70 Å) bonds per nm², for the two new faces together.", "The slab's two sides differ, so its energy and stress are their means, and any pair of numbers is in the order of the terminations.", "The slab is bare and stoichiometric. A learned potential (PET-OMat) chose its cut and starting positions, from which r²SCAN relaxed it, with its middle held. A reconstruction may have been missed, and no other thickness was tried."], "values": {"mean_surface_energy_J_per_m2": 1.06, "work_function_eV": [3.29, 3.41], "mean_tensile_surface_stress_averaged_over_directions_N_per_m": 0.4, "outer_atoms_move_out_from_slab_middle_A": [{"Se": 0.07}, {"Se": 0.04}]}, "structure": {"cell": {"a": 6.743, "b": 11.587, "c": 6.688, "beta": 109.72}, "sites": [["Sc", "4c", 0.25, 0.25, 0], ["Sc", "8f", 0.2329, 0.0778, 0.4995], ["Si", "4e", 0, 0.9133, 0.25], ["Se", "4e", 0, 0.2538, 0.25], ["Se", "4e", 0, 0.5826, 0.25]], "relaxed_in": "r²SCAN", "starting_structure": "a calculated one from the Alexandria database", "slab": {"atoms": 48, "thickness_A": 11.1, "surface_cell": {"a": 6.7, "b": 13.38, "gamma": 99.8}}}, "ground_state": {"method": "r²SCAN", "program": "dft", "energy_above_hull_meV_per_atom": 0, "magnetic_order": "none"}, "notes_on_the_results": {"notes": ["Another cut of this face gives 1.03 J/m², as the mean of its two sides.", "Another cut of this face gives 1.09 J/m²."]}, "run_times": {"this_property": ["The learned potential PET-OMat, first guess at the structure, which DFT may not use (12 atoms): 11 s on 4 vCPUs (AMD EPYC).", "The learned potential PET-OMat, screening and relaxations of candidate slabs, 3 runs (at most 112 atoms): from 33 s (1 face) to 4.0 min (17 faces) on 16 vCPUs (AMD EPYC), summing to 5.4 min.", "r²SCAN relaxation in a fixed cell, 5 runs (cell with vacuum): from 48 s (48 atoms, 20 k-points, 5 steps) to 92 s (48 atoms, 18 k-points, 4 steps) on 16 vCPUs (AMD EPYC), summing to 5.9 min.", "r²SCAN single point, 10 runs: from 43 s (12 atoms, 840 k-points) to 2.0 min (48 atoms, 45 k-points, cell with vacuum) on 16 vCPUs (AMD EPYC), summing to 12 min.", "Together these used 6.3 vCPU-hours.", "These runs were for 5 cuts of its faces together."]}}